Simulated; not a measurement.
{"formula": "K5La4Si4O16F", "space_group": "I-4", "property": "refractive index and optical absorption", "method": {"name": "r²SCAN by independent particles, moved to HSE06's gap, without excitons, local fields, phonons or spin–orbit coupling", "program": "dft", "known_error": "In our tests on 54 crystals with direct gaps over 1.2 eV, it missed the refractive index measured below the gap by 3% on average, while Abbe numbers were about a quarter too high, and absorption near the edge was often only half the measured."}, "notes": ["r²SCAN misplaces the f levels of La, so the transitions from or to them are unreliable.", "The onsets share the error of HSE06's gap. In our tests on 19 crystals other than halides to which it gave over 6 eV, HSE06 missed the measured gap, mostly an edge of absorption, by 0.65 eV on average, and was usually too narrow.", "The remaining notes are on the crystal's structure and ground state.", "The gap in r²SCAN is typically 20 to 30% too narrow, by our tests."], "values": {"refractive_index_at_long_wavelengths": 1.72, "electronic_permittivity": 2.97, "refractive_index_at_589_nm": 1.74, "refractive_index_at_589_nm_by_polarisation": {"across c": 1.74, "along c": 1.73}, "birefringence_at_long_wavelengths": 0.012, "birefringence_at_589_nm": 0.012, "abbe_number": 60, "onset_of_direct_absorption_at_1_per_μm_eV": 6.94, "onset_above_band_gap_eV": 0.02, "onset_of_direct_absorption_at_10_per_μm_eV": 7.05, "direct_absorption_at_589_nm_per_μm": 0, "efficiency_of_an_ideal_solar_cell_0.5_μm_thick_by_direct_absorption_percent": 0.0}, "structure": {"cell": {"a": 12.515, "c": 5.537}, "sites": [["K", "2a", 0, 0, 0], ["K", "8g", 0.0928, 0.3971, 0.4996], ["La", "8g", 0.1179, 0.8147, 0.5141], ["Si", "8g", 0.1035, 0.2456, 0.0078], ["O", "8g", 0.0364, 0.2062, 0.245], ["O", "8g", 0.0494, 0.199, 0.7608], ["O", "8g", 0.1149, 0.3758, 0.9963], ["O", "8g", 0.1995, 0.7752, 0.9549], ["F", "2b", 0, 0, 0.5]], "relaxed_in": "r²SCAN", "starting_structure": "a calculated one from the Materials Project"}, "ground_state": {"method": "r²SCAN", "program": "dft", "energy_above_hull_meV_per_atom": 0, "magnetic_order": "none"}, "notes_on_the_results": {"notes": ["Every transition is moved up by 1.35 eV, which makes the least direct gap 6.92 eV, as in HSE06. That is also its band gap.", "The transition across r²SCAN's least direct gap, at Γ, is weak: its Kane energy 2|p|²/m is 0.01 eV, as a mean over polarisations (0.00 across c and 0.03 along c). The first transition at that point whose mean Kane energy is 1 eV or more lies 0.78 eV higher.", "Up to 14 eV, the mean ε₂, smoothed, has peaks of 1.4 at 7.4 eV and 4.3 at 10.1 eV."]}, "run_times": {"this_property": ["HSE06 single point with band energies (30 atoms, 24 k-points, bands at 3 k-points): 66 s on 16 vCPUs (AMD EPYC).", "r²SCAN single point with independent-particle optics, 2 runs (30 atoms, 45 k-points): 47 s (1 k-point for the optics, 111 empty bands) and 16 min (146 empty bands) on 4 vCPUs (AMD EPYC).", "Together these used 85 vCPU-minutes."]}}